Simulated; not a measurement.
{"formula": "Mo2TeSe3", "space_group": "P3m1", "property": "effective masses", "method": {"name": "r²SCAN+rVV10 without spin–orbit coupling or phonons, as the bare bands' conductivity masses, averaged over each edge's carriers at 300 K", "program": "The DFT code and BoltzTraP2 26.3.1", "known_error": "In our tests against HSE06 with spin–orbit coupling, r²SCAN's mean masses were 8% off for the electrons of 12 semiconductors and 13% off for the holes of nine, which were mostly too light."}, "notes": ["A carrier's mass is the harmonic mean over directions.", "The distance to the next band is the least at one k-point, among the states within 0.1 eV of the edge.", "Spin–orbit coupling on its heavy atoms can change the masses markedly.", "The remaining notes are on the crystal's structure and ground state.", "Without spin–orbit coupling, a narrow gap in r²SCAN+rVV10 of a compound of Sb, Te, Hg or Tl can be too wide as well as too narrow."], "caution": "The crystal's structure or ground state is in some doubt; see the notes after the results.", "values": {"electron_mass_mₑ": 0.76, "electron_masses_by_direction_mₑ": {"in the ab plane": 0.52, "along c": 11}, "electron_density_of_states_mass_mₑ": 2.2, "effective_density_of_conduction_states_at_300_K_per_cm3": 8.1e+19, "conduction_bottom_at": "K", "distance_to_the_next_conduction_band_eV": 0.44, "hole_mass_mₑ": 1.4, "hole_masses_by_direction_mₑ": {"in the ab plane": 0.97, "along c": 7.0}, "hole_density_of_states_mass_mₑ": 1.4, "effective_density_of_valence_states_at_300_K_per_cm3": 4.2e+19, "valence_top_at": "Γ", "distance_to_the_next_valence_band_eV": 0.39}, "structure": {"cell": {"a": 3.362, "c": 13.361}, "sites": [["Mo", "1a", 0, 0, 0], ["Mo", "1b", "1/3", "2/3", 0.4839], ["Te", "1a", 0, 0, 0.6244], ["Se", "1a", 0, 0, 0.3624], ["Se", "1b", "1/3", "2/3", 0.1228], ["Se", "1b", "1/3", "2/3", 0.8774]], "relaxed_in": "r²SCAN+rVV10", "starting_structure": "a calculated one from the Materials Project"}, "ground_state": {"method": "r²SCAN+rVV10", "program": "dft", "energy_above_hull_meV_per_atom": 21, "magnetic_order": "none"}, "notes_on_the_results": {"notes": ["The remaining notes are on the crystal's structure and ground state.", "Learned potentials relaxed some other structures of this formula and put them higher, and DFT didn't calculate them, so one may still be lower."]}, "run_times": {"this_property": ["r²SCAN+rVV10 single point with band energies (6 atoms, 225 k-points, bands at 50 k-points): 13 s on 4 vCPUs (AMD EPYC).", "r²SCAN+rVV10 single point with band energies, 4 runs (6 atoms, 225 k-points): from 10 s (bands at 251 k-points) to 16 s (bands at 320 k-points) on 16 vCPUs (AMD EPYC), summing to 51 s.", "BoltzTraP2, band interpolation and Boltzmann transport (6 atoms, 4 bands, 498 irreducible k-points): 9 s on 4 vCPUs (AMD EPYC).", "Together these used 15 vCPU-minutes."]}}